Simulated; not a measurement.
{"material": "amorphous Si₆₁La₃₀B₉ oxide", "nominal_atomic_percent": {"B": 3.21, "La": 10.7, "O": 64.35, "Si": 21.75}, "how_its_cells_were_made": "The learned potential PET-MAD-S 1.6 cooled 6 melts of about 101 atoms (starting temperature 3700 to 4500 K) at 100 to 120 K/ps, with its pressure corrected to DFT's, to 45% of their starting temperature, and then to 300 K in a few ps. VASP, in r²SCAN+rVV10 without spin, then relaxed each glass's atoms and volume at 0 K. Springs kept the hot anions from pairing. So fast a quench leaves more disorder than a real glass has, and the composition may really crystallise or unmix.", "cell": "Number 4 of 6. One cell's values scatter about the glass's.", "atoms_in_the_cell": {"B": 3, "La": 11, "O": 65, "Si": 22}, "structure": {"method": "A learned potential's quench, last relaxed in r²SCAN+rVV10 by our DFT code.", "cubic_cell_side_angstrom": 11.481, "positions_angstrom": {"B": [[5.22, 8.2, 7.06], [0.9, 8.57, 9.32], [10.3, 9.17, 5.81]], "La": [[2.29, 2.11, 6.71], [11.17, 4.49, 11.05], [1.79, 9.37, 6.03], [3.83, 4.49, 0.64], [3.27, 0.51, 2.65], [9.54, 9.77, 8.52], [8.28, 7.03, 5.73], [8.11, 5.96, 1.65], [5.0, 9.27, 4.21], [5.23, 8.71, 0.58], [0.25, 5.98, 6.94]], "O": [[3.0, 6.72, 8.83], [9.95, 4.37, 1.58], [2.16, 6.97, 5.6], [4.49, 7.55, 2.73], [3.78, 6.91, 11.37], [9.09, 2.97, 8.2], [1.04, 0.53, 2.45], [2.73, 4.32, 2.51], [8.03, 2.69, 1.56], [4.09, 8.64, 6.53], [3.14, 10.28, 9.49], [4.28, 5.54, 4.41], [1.44, 0.75, 10.2], [7.63, 9.78, 3.63], [6.48, 11.15, 5.5], [0.52, 2.59, 0.43], [10.95, 10.39, 6.05], [3.49, 1.96, 0.61], [7.79, 11.03, 7.88], [9.61, 9.81, 1.86], [3.08, 10.44, 4.51], [5.75, 5.35, 2.06], [6.43, 2.98, 8.18], [4.72, 10.27, 2.13], [9.06, 7.52, 3.24], [7.74, 3.94, 6.15], [6.51, 6.83, 4.21], [0.22, 0.93, 4.88], [9.93, 5.16, 5.72], [0.62, 3.06, 3.43], [11.02, 8.03, 5.66], [8.87, 6.03, 10.83], [5.14, 11.04, 7.82], [4.82, 4.86, 9.16], [8.12, 0.15, 0.81], [10.72, 0.2, 0.18], [6.41, 8.92, 6.83], [1.83, 11.47, 7.6], [5.51, 9.27, 9.83], [5.0, 0.3, 10.42], [7.41, 8.27, 1.45], [10.51, 5.42, 8.94], [9.06, 0.17, 5.01], [7.21, 0.84, 3.27], [9.17, 9.79, 10.7], [1.94, 4.48, 5.11], [0.58, 9.93, 9.44], [1.4, 7.93, 10.44], [10.11, 1.74, 2.75], [5.84, 1.38, 1.18], [10.74, 2.1, 9.8], [2.97, 2.28, 4.33], [5.33, 2.9, 10.57], [8.95, 9.14, 6.01], [1.89, 5.31, 10.82], [0.36, 3.18, 7.62], [9.9, 2.4, 5.67], [10.51, 0.84, 7.48], [5.4, 6.95, 7.63], [3.59, 5.12, 6.88], [7.85, 5.22, 8.47], [3.82, 2.5, 8.34], [8.76, 3.86, 3.75], [9.02, 7.47, 8.32], [0.65, 8.02, 8.13]], "Si": [[8.48, 8.85, 2.54], [9.44, 10.71, 0.48], [2.12, 3.54, 3.75], [9.17, 3.77, 5.33], [5.06, 3.24, 8.98], [10.57, 2.34, 8.18], [10.37, 0.68, 5.82], [9.04, 6.11, 9.21], [6.52, 10.58, 7.08], [4.23, 5.95, 8.13], [9.36, 3.13, 2.42], [7.35, 1.22, 1.7], [7.68, 11.25, 4.38], [1.76, 11.05, 9.16], [7.77, 3.77, 7.77], [0.15, 1.35, 11.0], [3.05, 5.67, 5.42], [4.86, 1.55, 11.39], [0.15, 1.5, 3.31], [2.52, 6.75, 10.4], [5.26, 6.27, 3.32], [4.75, 10.57, 9.35]]}}, "density": {"method": "The volume that VASP's r²SCAN+rVV10 gave after the learned potential's quench.", "known_error": "It was 4% from the measured density (root mean square) in 45 oxide glasses and dense films.", "g_per_cm3": 3.53}, "thermal_conductivity": {"method": "Calculated by the harmonic theory of Allen and Feldman, in r²SCAN+rVV10 without spin, by our plane-wave PAW DFT code. That relaxed the cell's atoms again at its volume, to 0.003 eV/Å, and found its force constants by perturbation theory, at 500 eV and Γ. They were interpolated to 4×4×4 wavevectors, with the long-ranged forces of the Born charges. A mode's diffusivity sums its couplings to the others by the heat flux, and we gave that sum's delta function a Gaussian's standard deviation of 1.3 meV, which is four spacings of the lower half of the modes. The modes have Bose–Einstein statistics, and the structure is frozen at every temperature. Anharmonicity, the long free paths of sound waves, any electrons' heat and a film's interfaces are left out.", "known_error": "It usually reads low, and it failed its check on films. For about 55 bulk oxide glasses at room temperature, it gave a median 0.8 of the measured value, and 0.65 to 1.1 for eight in ten. About a quarter of those were measured as diffusivities, which we multiplied by our own heat capacities. For 19 oxide and nitride films the median was 0.8 too, but that range was 0.5 to 1.6, and it predicted the changes between one laboratory's films no better than assuming none. In–Zn and In–Ga–Zn oxides read 0.45 to 0.75, and no oxide of Hf or Zr could be checked. Other temperatures are nearly unchecked, and the cold values can be much lower still, as Si₃N₄'s was at 100 K.", "cautions": ["Some of these results are doubtful; see the notes after them."], "at_300_k_w_per_m_k": 0.617, "along_x_y_and_z_at_300_k_w_per_m_k": [0.561, 0.586, 0.705], "by_temperature_w_per_m_k": {"100 K": 0.349, "150 K": 0.453, "200 K": 0.526, "250 K": 0.579, "300 K": 0.617, "400 K": 0.669, "500 K": 0.702, "600 K": 0.722}, "notes_on_the_results": {"cautions": ["In this cell, some interpolated modes away from Γ are imaginary, and are left out."]}}, "dielectric_response": {"method": "Perturbation theory in r²SCAN+rVV10 by our DFT code, on a shifted 2×2×2 mesh, with the ions' part from the harmonic modes at Γ. One soft mode can dominate that part in a cell.", "known_error": "These weren't themselves checked against measurements. In 356 oxide cells both constants were a median 2% above those of a method in VASP, whose static constant erred by about 25% against measured oxides. That one was 1.6 to 1.8 times too high for five of nine films with much La or Zr, and only 0.4 to 0.6 of the four highest measured constants, those of Nb₂O₅, SrTa₂O₆, LaLuO₃ and a bismuth borate.", "electronic_dielectric_constant": 2.72, "static_dielectric_constant": 9.03, "mean_born_charges_e": {"B": 2.08, "La": 3.87, "O": -1.86, "Si": 3.29}}, "run_times": ["r²SCAN+rVV10 relaxation, perturbation theory with a field and Allen–Feldman sums in our DFT code (101 atoms): 498 s on 16 vCPUs (AMD EPYC)."]}